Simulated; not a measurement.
{"formula": "Tl2PbRh2O6", "space_group": "C2/m", "property": "relaxed structure and formation energy", "method": {"name": "r²SCAN", "program": "dft", "known_error": "On oxides and halides in our tests, it missed measured formation enthalpies by 0.07 eV per atom and volumes by 1% on average. Its competing phases and elements may have used any of our builds. Put on one zero, their energies agreed within 0.13 meV per atom in nine of ten, but about one magnetic run in fifty ended in another state."}, "notes": ["A learned potential took the relaxation's first steps, and DFT finished it. No distortion of lower symmetry was looked for, except any that an order of spins or orbitals brings, so the crystal may be unstable against one.", "The values with spin–orbit coupling rest on a further run, with no atom moved. All the others leave it out. In our tests on four compounds of Pb, formation energies lay 0.12 eV per atom below measured enthalpies on average without the coupling, and 0.03 below with it.", "The hull is built from a list of measured and predicted phases of these elements, in the same method. Most of those were relaxed by a learned potential and then loosely by DFT, which in a few left the potential's cell as it was.", "In our tests the cohesive energies of 22 transition metals missed by 0.4 eV per atom on average, and a compound carries its elements' errors in proportion.", "Without spin–orbit coupling, which lowers free atoms of Tl, Pb, Bi and Po, the cohesive energy is too high.", "A label such as O1 counts that element's sites, in the structure's order.", "The formation energy is relative to hcp Tl, fcc Pb, fcc Rh and O₂ molecules.", "Our list of phases has no other structure of this formula, so none was compared."], "caution": "Some of these results are doubtful; see the notes after them.", "values": {"formation_energy_eV_per_atom": -0.902, "energy_above_hull_meV_per_atom": 53, "cohesive_energy_eV_per_atom": 4.08, "band_gap_eV": 0.78, "gap_is_direct": false, "least_direct_gap_eV": 0.98, "density_g_per_cm3": 8.95, "volume_Å3_per_atom": 15.48, "magnetic_order": "none", "formation_energy_with_spin_orbit_eV_per_atom": -0.852, "band_gap_with_spin_orbit_eV": 0.71, "least_direct_gap_with_spin_orbit_eV": 0.89, "dimensions_of_bonding": 3, "is_polar": false, "nearest_neighbours_Å": {"Rh–O": 2.06, "Pb–O": 2.24, "Tl–O": 2.72}, "neighbours": {"Tl": "6 O (2 at 2.72, 2 at 2.88 and 2 at 2.91 Å) and 3 Tl (2 at 3.19 and 1 at 3.27 Å)", "Pb": "6 O at 2.24 Å [PbO₆ octahedron, angles 79 to 101°]", "Rh": "6 O (2 at 2.06 and 4 at 2.07 Å) [RhO₆ octahedron, angles 78 to 98°]", "O1": "2 Rh at 2.06 Å, 1 Pb at 2.24 Å and 2 Tl at 2.88 Å", "O2": "2 Rh at 2.07 Å, 1 Pb at 2.24 Å and 2 Tl at 2.72 and 2.91 Å"}, "shortest_distances_of_other_pairs_Å": {"Pb–Rh": 3.21, "Rh–Rh": 3.21, "Tl–Rh": 3.64, "Tl–Pb": 3.7}, "lowest_mixture_of_other_formulas": [{"formula": "Pb2Rh2O7", "space_group": "Fd-3m", "share_of_atoms": 0.305, "formation_energy_eV_per_atom": -1.11, "structure_is_by_analogy": true}, {"formula": "Pb3Rh7O15", "space_group": "P6_3/mcm", "share_of_atoms": 0.295, "formation_energy_eV_per_atom": -1.046, "structure_is_from": "the Materials Project"}, {"formula": "Tl2O", "space_group": "R-3m", "share_of_atoms": 0.261, "formation_energy_eV_per_atom": -0.664, "structure_is_from": "the Materials Project"}, {"formula": "Tl3Rh16O32", "space_group": "P-1", "share_of_atoms": 0.139, "formation_energy_eV_per_atom": -0.96, "structure_is_by_analogy": true}], "energy_above_that_mixture_meV_per_atom": 53}, "structure": {"cell": {"a": 5.555, "b": 9.674, "c": 6.638, "beta": 107.3}, "sites": [["Tl", "4g", 0, 0.169, 0], ["Pb", "2c", 0, 0, 0.5], ["Rh", "4h", 0, 0.3341, 0.5], ["O", "4i", 0.3012, 0, 0.3391], ["O", "8j", 0.2353, 0.1792, 0.6622]], "relaxed_in": "r²SCAN", "before_relaxation": {"source": "a calculated one from the Alexandria database", "space_group": "C2/m", "cell": {"a": 5.651, "b": 9.837, "c": 6.706, "beta": 107.22}, "sites": [["Tl", "4g", 0, 0.1689, 0], ["Pb", "2c", 0, 0, 0.5], ["Rh", "4h", 0, 0.3342, 0.5], ["O", "4i", 0.3045, 0, 0.3394], ["O", "8j", 0.236, 0.181, 0.6624]]}}, "notes_on_the_results": {"notes": ["Through its 6 O, Tl shares edges with 3 Tl, 2 Pb and 4 Rh, and corners with 2 Pb and 4 Rh. Through its 6 O, Pb shares edges with 4 Tl and 6 Rh, and corners with 4 Tl. Through its 6 O, Rh shares edges with 4 Tl, 3 Pb and 3 Rh, and corners with 4 Tl.", "No moments survive from a start with parallel spins.", "The band gap is indirect, from a point near k = (0.12, 0.54, −0.08) to a point near k = (0.61, 0, −0.02). The least direct gap lies at a point near k = (0.58, 0, −0.04). Here k is in the reciprocal axes of the conventional cell.", "Spin–orbit coupling changes the gap by at most a third, and on average narrows the direct gaps by under a third of the least one, so the bands are taken not to be inverted by it.", "In our tests on compounds of Rh, Ir, Pd, Pt or Au with oxygen or a halogen, so narrow a gap in r²SCAN was typically 45 to 65% narrower than HSE06's, which may itself be too wide."]}, "run_times": {"relaxation_and_ground_state": ["The learned potential PET-MAD, first guess at the structure, which DFT may not use (11 atoms): 8 s on 4 vCPUs (AMD EPYC).", "r²SCAN single point, 3 runs (11 atoms): from 8 s (80 k-points) to 21 s (288 k-points) on 4 vCPUs (Intel Xeon), summing to 44 s.", "r²SCAN relaxation, 2 runs (11 atoms): 9 s (245 k-points, 2 steps) and 10 s (96 k-points, 8 steps) on 16 vCPUs (Intel Xeon).", "r²SCAN single point with band energies (11 atoms, 180 k-points, bands at 207 k-points): 11 s on 16 vCPUs (Intel Xeon).", "r²SCAN single point with band energies (11 atoms, 180 k-points, bands at 26 k-points): 16 s on 4 vCPUs (Intel Xeon).", "r²SCAN+SOC single point with band energies, 2 runs (11 atoms, 80 k-points): 6 s (bands at 14 k-points) and 22 s (with a search for the band edges over many further k-points) on 16 vCPUs.", "Together these used 20 vCPU-minutes."]}}